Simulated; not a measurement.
{"reaction": "WMeF5 → WF5 + Me", "what": "Loss of Me from pentafluoro(methyl)tungsten as a radical, in the gas", "ligands": {"Me": "methyl"}, "about": "Each species is calculated as one uncharged molecule in vacuum, in its lowest form found, whatever its form in a real solid, liquid or vapour. Molecules are chosen to fill series, and some have never been made.", "series": ["Loss of X from WF5X as a radical, in the gas", "Loss of Me from WMeZ5 as a radical, in the gas"], "method": {"program": "The DFT code, in Gaussian basis sets, with all electrons and scalar relativity (X2C).", "structures": "Shapes, conformers and spins were searched with the learned potential OrbMol-v2. The lowest few of each spin were then relaxed in PBE0-D3(BJ), which also gave the harmonic vibrations. That used x2c-TZVPPall on C and H, and the energies' basis on other atoms.", "energies": "Single points on those structures, each with a search for lower electronic states, in x2c-TZVPPall (quadruple zeta from K on) with added diffuse functions, and with no counterpoise correction. Open shells are unrestricted, and so is a singlet where that lowers it. Each species has the spin that is lowest in ωB97M-V, which is the main method. ωB97M(2) is a double hybrid. Its second-order term can fail badly for a partly filled d shell, above all in the first row.", "CCSD(T)": "On restricted Hartree–Fock orbitals, in x2c-TZVPPall, plus MP2's change on going to x2c-QZVPPall with added diffuse functions. Hf to Hg instead have cc-pwCVTZ-PP and cc-pwCVQZ-PP, with core potentials. The valence is correlated, with any shells just under it, and the rest is frozen. It isn't extrapolated to a complete basis.", "thermal_terms": "An ideal gas at 1 bar, of rigid rotors with PBE0-D3(BJ)'s unscaled harmonic vibrations. The entropy of modes under about 100 cm⁻¹ is damped by Grimme's formula. Only one conformer counts, so entropies and free energies of floppy molecules are rough. All the methods share these terms, and the spin–orbit shift.", "charges_and_bond_orders": "Intrinsic charges and spin populations come from the DFT code's own form of intrinsic atomic orbitals, and bond orders are Wiberg–Mayer indices in similar orbitals.", "spin_orbit_coupling": "Its shift is that of self-consistent two-component PBE0, in a triple-zeta basis with spin–orbit core potentials on heavy atoms. A light degenerate radical has its first-order lowering instead, and a free F, Cl or Br atom has its hydride's shift plus that lowering (an atom's from the DFT code's built-in PBE atom)."}, "check_against_measurements": "On 30 measured transition metals' bond enthalpies (nearly all to F, Cl or methyl, and none of them to Zr or Hf), ωB97M-V is off by a mean of 18 kJ/mol (4.8%), and passes the marks that were set beforehand. Its changes between like molecules are 23% off, and 47 of the 49 clear ones have the right sign. The other methods' mean errors are PBE0-D3(BJ) 3.7%, r²SCAN-D4 6.2%, ωB97M(2) 5.3%, CCSD(T) 3.8% on 25. CCSD(T)'s leaves out 1 case with a free Cu atom or opposed spins, withheld by a rule made after this check showed that such values can be far off.", "check_of_the_search": "Of 139 random reactions that were searched again, with 2.5 times the effort and other random starts, 0 of 263 species and 2 of 32 saddles came out over 4 kJ/mol lower. The largest fall in a barrier was 41 kJ/mol (13%). The reaction enthalpies moved by a mean of 0.1 kJ/mol (0.04%). That leaves out 1 whose repeat hadn't ended.", "products_less_reactants": {"enthalpy_at_298_K_kJ_per_mol": {"ωB97M-V": 190.1, "PBE0-D3(BJ)": 195.9, "r²SCAN-D4": 209.4, "ωB97M(2)": 203.1, "CCSD(T)": 196.4}, "agreement": "The 5 values agree on its sign. They span 19 kJ/mol, or 10% of ωB97M-V's.", "its_parts_kJ_per_mol": {"ωB97M-V electronic energy": 210.4, "spin–orbit shift": -6.8, "PBE0-D3(BJ) zero-point energy": -20.0, "heating to 298 K": 6.4}, "PBE0-D3(BJ)_entropy_at_298_K_J_per_mol_K": 170, "ωB97M-V_Gibbs_energy_at_1_bar_kJ_per_mol": {"298 K": 139, "500 K": 105, "700 K": 71}, "D3(BJ)_dispersion's_part_of_PBE0's_value_kJ_per_mol": 7.9}, "the_broken_bond_in_PBE0-D3(BJ)": {"ligand": "Me", "distances_Å": {"W–C": 2.106}, "bond_order": 0.91, "relaxed_force_constant_N_per_m": 235, "ligand's_intrinsic_charge_e": -0.19, "ligand's_Bader_charge_e": -0.23, "electronic_energy_to_part_the_unrelaxed_fragments_kJ_per_mol": 302, "their_relaxation_afterwards_kJ_per_mol": {"the rest": -59, "the ligand": -26}}, "ceilings_on_the_rate": {"method": "A rough ceiling, as no path was searched: the equilibrium constant, times the rate at which the two products would rejoin if every collision of hard spheres 5 Å across did so, and at most kT/h. A barrier to rejoining, a change of spin or the need to line up makes the real rate lower, perhaps by powers of ten. It's the forward rate alone, in the high-pressure limit, so a small molecule at a reactor's pressure can be far slower, and a surface far faster. The rates aren't checked against measurements, and an error of 10 kJ/mol changes one 8-fold at 300 °C. The methods share their entropies, whose error can be tenfold too, and isn't in the spread.", "200 °C": {"log10_of_the_rate_per_s": {"ωB97M-V": -2.1, "PBE0-D3(BJ)": -2.7, "r²SCAN-D4": -4.2, "ωB97M(2)": -3.5, "CCSD(T)": -2.8}, "spread_across_methods_in_powers_of_ten": 2.1, "in_ωB97M-V": {"set_by": "the products' parting", "ΔH_kJ_per_mol": 190, "log10_of_the_prefactor_of_exp(−ΔH/RT)_per_s": 18.9}}, "300 °C": {"log10_of_the_rate_per_s": {"ωB97M-V": 1.5, "PBE0-D3(BJ)": 1.0, "r²SCAN-D4": -0.2, "ωB97M(2)": 0.3, "CCSD(T)": 0.9}, "spread_across_methods_in_powers_of_ten": 1.8, "in_ωB97M-V": {"set_by": "the products' parting", "ΔH_kJ_per_mol": 190, "log10_of_the_prefactor_of_exp(−ΔH/RT)_per_s": 18.8}}, "400 °C": {"log10_of_the_rate_per_s": {"ωB97M-V": 4.0, "PBE0-D3(BJ)": 3.6, "r²SCAN-D4": 2.5, "ωB97M(2)": 3.0, "CCSD(T)": 3.6}, "spread_across_methods_in_powers_of_ten": 1.5, "in_ωB97M-V": {"set_by": "the products' parting", "ΔH_kJ_per_mol": 189, "log10_of_the_prefactor_of_exp(−ΔH/RT)_per_s": 18.7}}}, "species": [{"species": "WMeF5", "name": "pentafluoro(methyl)tungsten", "formula": "CH3F5W", "spin": "singlet", "starts_relaxed": {"by the learned potential": 16, "by DFT, until clearly higher": 1}, "in_PBE0-D3(BJ)": {"bonds_to_the_centre": [{"ligand": "Me", "count": 1, "distances_Å": {"W–C": 2.106}, "bond_order": 0.91, "relaxed_force_constant_N_per_m": 235, "ligand's_intrinsic_charge_e": -0.19}, {"ligand": "F", "count": 3, "distances_Å": {"W–F": 1.85}, "bond_order": 0.79, "relaxed_force_constant_N_per_m": 413, "ligand's_intrinsic_charge_e": -0.44}, {"ligand": "F", "count": 2, "distances_Å": {"W–F": 1.838}, "bond_order": 0.81, "relaxed_force_constant_N_per_m": 472, "ligand's_intrinsic_charge_e": -0.43}], "angles_degrees": {"C–W–F": [80, 81, 95, 100, 150], "F–W–F": [81, 82, 85, 103, 108, 165, 167]}, "centre's_charge_e": {"intrinsic": 2.35, "Bader": 3.28}, "dipole_moment_D": 1.89, "highest_filled_level_eV": -9.59, "orbital_gap_eV": 5.49, "zero_point_energy_kJ_per_mol": 126.1, "entropy_at_298_K_J_per_mol_K": 398, "strongest_harmonic_infrared_bands_[cm⁻¹,km/mol]": [[632, 100], [682, 138], [693, 255], [734, 64], [772, 63]], "atoms_Å": "W 0.000 0.000 0.000; C -0.711 -1.919 -0.499; H -0.720 -2.083 -1.573; H -1.731 -1.980 -0.110; H -0.065 -2.651 -0.011; F 1.468 -0.609 -0.946; F 0.682 1.645 -0.512; F -1.237 0.460 1.279; F 0.920 -0.564 1.487; F -1.319 0.445 -1.220"}}, {"species": "WF5", "name": "tungsten pentafluoride", "formula": "F5W", "spin": "doublet", "⟨S²⟩_in_ωB97M-V": 0.752, "starts_relaxed": {"by the learned potential": 16, "by DFT, until clearly higher": 5}, "in_PBE0-D3(BJ)": {"bonds_to_the_centre": [{"ligand": "F", "count": 2, "distances_Å": {"W–F": 1.826}, "bond_order": 0.88, "relaxed_force_constant_N_per_m": 272, "ligand's_intrinsic_charge_e": -0.42}, {"ligand": "F", "count": 2, "distances_Å": {"W–F": 1.882}, "bond_order": 0.73, "relaxed_force_constant_N_per_m": 450, "ligand's_intrinsic_charge_e": -0.5}, {"ligand": "F", "count": 1, "distances_Å": {"W–F": 1.805}, "bond_order": 0.89, "relaxed_force_constant_N_per_m": 545, "ligand's_intrinsic_charge_e": -0.4}], "angles_degrees": {"F–W–F": [90, 109, 125, 126, 179]}, "centre's_charge_e": {"intrinsic": 2.25, "Bader": 3.08}, "centre's_intrinsic_spin_population": 0.84, "dipole_moment_D": 0.73, "highest_filled_level_eV": -6.92, "orbital_gap_eV": 3.11, "zero_point_energy_kJ_per_mol": 27.9, "entropy_at_298_K_J_per_mol_K": 373, "strongest_harmonic_infrared_bands_[cm⁻¹,km/mol]": [[194, 22], [647, 177], [663, 285], [748, 157], [760, 21]], "atoms_Å": "W 0.000 0.000 0.000; F -0.777 -0.632 -1.526; F -0.736 -1.440 0.963; F 1.660 -0.736 0.181; F 0.746 1.425 -0.978; F -0.762 1.170 1.144"}}, {"species": "Me", "name": "methyl radical", "formula": "CH3", "smiles": "[CH3]", "spin": "doublet", "⟨S²⟩_in_ωB97M-V": 0.753}], "run_times": ["search over shapes, conformers and spins, with the learned potential OrbMol-v2, 3 runs (4 to 10 atoms): 14 to 39 s each on 4 vCPUs (AMD EPYC).", "PBE0-D3(BJ) relaxations and vibrations, in the DFT code (10 atoms): 167 s on 8 vCPUs (AMD EPYC).", "single points in four functionals, with PBE0's charges and bond orders, in the DFT code (10 atoms): 84 s on 8 vCPUs (AMD EPYC).", "PBE0-D3(BJ) relaxations and vibrations, in the DFT code, 2 runs (4 to 6 atoms): 14 to 1,628 s each on 4 vCPUs (AMD EPYC, Intel Xeon).", "single points in four functionals, with PBE0's charges and bond orders, in the DFT code, 2 runs (4 to 6 atoms): 15 to 118 s each on 4 vCPUs (AMD EPYC).", "PBE0 single points without and with spin–orbit coupling, in the DFT code, 3 runs (4 to 10 atoms): 3 to 35 s each on 4 vCPUs (AMD EPYC).", "CCSD(T) in a triple-zeta basis, and MP2 in a quadruple-zeta one, in the DFT code, 2 runs (6 to 10 atoms): 158 to 285 s each on 16 vCPUs (AMD EPYC).", "CCSD(T) in a triple-zeta basis, and MP2 in a quadruple-zeta one, in the DFT code (4 atoms): 4 s on 4 vCPUs (AMD EPYC).", "PBE0-D3(BJ) single points of the two unrelaxed fragments, in the DFT code (6 atoms): 21 s on 4 vCPUs (AMD EPYC)."]}